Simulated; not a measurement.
{"formula": "C5H3NO3S", "space_group": "Pna2_1", "property": "relaxed structure and formation energy", "method": {"name": "r²SCAN+rVV10", "program": "dft", "known_error": "On molecular and organic crystals with hydrogen in our tests, none with a Hubbard U, it put 14 formation energies 0.1 eV per atom below their measured enthalpies, and made volumes 5% too small, on average. Its competing phases and elements may have used any of our builds. Put on one zero, their energies agreed within 0.13 meV per atom in nine of ten, but about one magnetic run in fifty ended in another state."}, "notes": ["The hull is built from a list of measured and predicted phases of these elements, in the same method. Most of those were relaxed by a learned potential and then loosely by DFT, which in a few left the potential's cell as it was.", "The formation energy leaves out zero-point energy, which matters with so much hydrogen.", "The cohesive energy is relative to free atoms, and not to free molecules.", "An organic compound can lie far above the hull and still keep, since its bonds change only over high barriers.", "The groups are judged by their atoms' distances, and leave out bonds to metals.", "A label such as C1 counts that element's sites, in the structure's order.", "The formation energy is relative to graphite, H₂ molecules, O₂ molecules, N₂ molecules and orthorhombic S₈.", "Our list of phases has no other structure of this formula, so none was compared.", "In a crystal of molecules, the gap in r²SCAN+rVV10 was typically 35 to 45% narrower than by G₀W₀ in our tests."], "structure": {"cell": {"a": 11.252, "b": 13.846, "c": 3.758}, "sites": [["C", "4a", 0.0349, 0.114, 0], ["C", "4a", 0.096, 0.2038, 0.08], ["C", "4a", 0.1591, 0.3698, 0.1177], ["C", "4a", 0.2044, 0.2133, 0.2512], ["C", "4a", 0.2415, 0.3095, 0.274], ["H", "4a", 0.0725, 0.0488, 0.1252], ["H", "4a", 0.1779, 0.8353, 0.8986], ["H", "4a", 0.2541, 0.152, 0.3513], ["O", "4a", 0.0518, 0.8903, 0.3046], ["O", "4a", 0.0983, 0.515, 0.8991], ["O", "4a", 0.2532, 0.511, 0.2449], ["N", "4a", 0.1706, 0.472, 0.0862], ["S", "4a", 0.0371, 0.3126, 0.946]], "relaxed_in": "r²SCAN+rVV10", "before_relaxation": {"source": "a measured one from the Crystallography Open Database", "space_group": "Pna2_1", "cell": {"a": 11.418, "b": 13.954, "c": 3.852}, "sites": [["C", "4a", 0.0364, 0.1145, 0], ["C", "4a", 0.097, 0.2043, 0.0833], ["C", "4a", 0.1583, 0.3687, 0.1272], ["C", "4a", 0.2035, 0.2135, 0.2541], ["C", "4a", 0.2389, 0.3106, 0.2791], ["H", "4a", 0.067, 0.059, 0.0985], ["H", "4a", 0.1925, 0.8316, 0.8847], ["H", "4a", 0.2464, 0.1622, 0.3413], ["O", "4a", 0.0487, 0.889, 0.3133], ["O", "4a", 0.0974, 0.5136, 0.9153], ["O", "4a", 0.249, 0.5105, 0.2533], ["N", "4a", 0.1686, 0.4717, 0.0974], ["S", "4a", 0.0388, 0.3124, 0.955]]}}, "values": {"formation_energy_eV_per_atom": -0.117, "energy_above_hull_meV_per_atom": 523, "cohesive_energy_eV_per_atom": 4.88, "band_gap_eV": 2.03, "gap_is_direct": false, "least_direct_gap_eV": 2.08, "density_g_per_cm3": 1.78, "volume_Å3_per_atom": 11.26, "magnetic_order": "none", "covalent_groups_of_non_metals_per_formula_unit": {"C5H3NO3S": 1}, "dimensions_of_bonding": 0, "is_polar": true, "nearest_neighbours_Å": {"C–H": 1.08, "C–O": 1.22, "O–N": 1.23, "C–C": 1.38, "C–S": 1.71}, "neighbours": {"C1": "1 H at 1.10 Å, 1 O at 1.22 Å and 1 C at 1.45 Å (O–C–C 123°)", "C2": "2 C at 1.39 and 1.45 Å (126° apart) and 1 S at 1.72 Å", "C3": "1 C at 1.38 Å, 1 N at 1.43 Å (C–C–N 125°) and 1 S at 1.71 Å", "C4 and C5": "1 H at 1.08 Å and 2 C at 1.38 to 1.40 Å (C–C–C 110 to 112°)", "H1, H2 and H3": "1 C at 1.08 to 1.10 Å", "O1": "1 C at 1.22 Å", "O2 and O3": "1 N at 1.23 Å", "N": "2 O at 1.23 Å (124° apart) and 1 C at 1.43 Å", "S": "2 C at 1.71 and 1.72 Å (89° apart)"}, "lowest_mixture_of_other_formulas": [{"formula": "NH4HCO3", "space_group": "Pccn", "share_of_atoms": 0.385, "formation_energy_eV_per_atom": -0.965, "structure_is_from": "the Materials Project"}, {"formula": "C", "share_of_atoms": 0.269}, {"formula": "C3H3O3N3", "space_group": "C2/c", "share_of_atoms": 0.154, "formation_energy_eV_per_atom": -0.711, "structure_is_from": "the Materials Project"}, {"formula": "CO2", "space_group": "Pa-3", "share_of_atoms": 0.115, "formation_energy_eV_per_atom": -1.384, "structure_is_from": "the Materials Project"}, {"formula": "S", "share_of_atoms": 0.077}], "energy_above_that_mixture_meV_per_atom": 523}, "measured": ["Measured at 100 K: a = 11.418 Å, b = 13.954 Å and c = 3.852 Å (McBurney et al., Acta Crystallographica E, 2005; COD 2205750). The relaxed volume is 4.6% smaller. In the measured cell, the relaxed fractional coordinates put every atom but H within 0.05 Å of its measured place, and every H within 0.21 Å. A measured place of H is often rough, above all where it was found with X-rays, which hardly see H and put it too near the atom that it is bonded to.", "Measured: volume 11.80 Å³/atom (100 K, diffraction)."], "notes_on_the_results": {"notes": ["DFT reaches this structure both by itself and after a learned potential has taken the relaxation's first steps. No distortion of lower symmetry was looked for, except any that an order of spins or orbitals brings, so the crystal may be unstable against one.", "The strongest bonds, judged by their lengths, form separate C₅H₃O₃NS groups, and the shortest contact between those is H–O at 2.22 Å. Between atoms other than H it is O–O at 2.93 Å.", "The relaxed crystal is itself among the listed phases, and the Materials Project or the COD lists a sample in its space group.", "No moments survive from a start with parallel spins.", "The band gap is indirect, from Γ to a point near k = (0, 0, 0.25). The least direct gap lies at Γ. Here k is in the reciprocal axes of the conventional cell."]}, "run_times": {"relaxation_and_ground_state": ["The learned potential PET-MAD, first guess at the structure, which DFT may not use (52 atoms): 19 s on 4 vCPUs (Intel Xeon).", "r²SCAN+rVV10 single point, 2 runs (52 atoms, 20 k-points, spin-polarised): 15 to 19 s each on 16 vCPUs (Intel Xeon).", "r²SCAN+rVV10 relaxation, 5 runs (52 atoms): from 7 s (20 k-points, 2 steps) to 35 s (20 k-points, 11 steps) on 16 vCPUs, summing to 2.1 min.", "r²SCAN+rVV10 single point with band energies, 3 runs (52 atoms, 20 k-points): from 14 s (bands at 14 k-points) to 29 s (bands at 65 k-points) on 16 vCPUs (AMD EPYC), summing to 61 s.", "Together these used 60 vCPU-minutes."]}}